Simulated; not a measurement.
{"formula": "YbAg", "space_group": "Pm-3m", "property": "shifts of the vibrations at Γ with pressure", "method": {"name": "harmonic modes at Γ, from force constants by perturbation theory in r²SCAN, in cells with 2% less and more volume, with the shape and atoms relaxed", "program": "The DFT code, with our own scripts for the modes and their slopes", "known_error": "In our only test on a metal, Sb, the slope was nearly twice the measured one, while in 14 insulators without moments, half of 62 measured slopes, all under 10 cm⁻¹ per GPa, were met within 0.4."}, "notes": ["A Grüneisen parameter is −d ln ν/d ln V, and a slope is that times the frequency over the bulk modulus, both at zero pressure and 0 K.", "In our tests, two codes' Grüneisen parameters differed by up to 0.15 for lines above 170 cm⁻¹, and mostly by up to 0.4 for those from 90 to 150, and none under 90 was compared. For a line near 90 cm⁻¹ that pressure softens fast, they were −5.9 and −4.4.", "In our tests on 20 non-magnetic metals in r²SCAN, 1.5 times the k-points along each axis changed the highest line's Grüneisen parameter by 3% or less in 18, and by 10 and 14% in the other two.", "The k-points can move a metal's low modes far: in our tests a denser mesh raised one by half in one metal, and made a large imaginary one real in another.", "The values leave out spin–orbit coupling.", "The remaining notes are on the crystal's structure and ground state.", "r²SCAN binds trivalent Yb too weakly, by about 0.6 eV for each Yb atom beyond its usual error, and divalent YbCl₂ by 0.4, in our tests against measurement. It also puts Yb's filled 4f levels too high, which narrows the gap of a compound of divalent Yb or closes it."], "caution": "Some of these results are doubtful; see the notes after them.", "structure": {"cell": {"a": 3.617}, "sites": [["Yb", "1a", 0, 0, 0], ["Ag", "1b", 0.5, 0.5, 0.5]], "relaxed_in": "r²SCAN", "starting_structure": "a measured one from the Crystallography Open Database"}, "values": {"highest_mode_slope_cm-1_per_GPa": 3.8, "highest_mode_gruneisen_parameter": 1.9, "least_gruneisen_parameter_of_modes_from_50_cm-1": 1.9, "modes": [{"frequency_cm-1": 106, "symmetry": "T1u", "allowed_in": "infrared", "gruneisen_parameter": 1.9, "slope_cm-1_per_GPa": 3.8, "kinetic_energy_and_motion": "Ag 62%, Yb 38%"}], "bulk_modulus_GPa": 53}, "ground_state": {"method": "r²SCAN", "program": "dft", "energy_above_hull_meV_per_atom": 0, "magnetic_order": "none"}, "notes_on_the_results": {"notes": ["If it's really a metal, free electrons largely hide the infrared lines.", "A separate calculation of its harmonic spectrum, by frozen waves, found no imaginary mode at its own wavevectors.", "The remaining notes are on the crystal's structure and ground state.", "Spin–orbit coupling takes the ground state's density of states at the Fermi level from 1.02 to 1.82 per eV per atom. So large a change may come from a sharp peak, and is then unreliable."]}, "run_times": {"this_property": ["r²SCAN relaxation in a fixed cell, 3 runs (2 atoms, 4,394 k-points, 1 step): 6 s each on 4 vCPUs (AMD EPYC), summing to 18 s.", "r²SCAN DFPT Γ-point phonons with their ground state, 3 runs (2 atoms, 4,394 k-points): 33 to 63 s each on 16 vCPUs, summing to 2.5 min.", "Together these used 42 vCPU-minutes."]}}